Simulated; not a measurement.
{"formula": "La3O3Se", "space_group": "R-3", "property": "band gap", "method": {"name": "HSE06, without phonons or spin–orbit coupling, but for the values that name the coupling", "program": "dft", "known_error": "In our tests on 27 semiconductors to which it gave under 1 eV, HSE06 missed the measured gap by 0.2 eV on average."}, "notes": ["HSE06's band edges were sought on its k-mesh, at points where the ground state's bands lie at or near their edges, and where its own levels pointed to a narrower gap. So a place that symmetry doesn't fix is usually taken from those bands, and is only rough.", "Coordinates of k are in the reciprocal axes of the conventional cell."], "values": {"band_gap_eV": 0.71, "gap_type": "indirect", "valence_top_at": "near k = (0.36, 0, 1.44)", "conduction_bottom_at": "zone-boundary point k = (0, 0, 1.5)", "least_direct_gap_eV": 0.94, "least_direct_gap_at": "zone-boundary point k = (0, 0, 1.5)", "band_gap_with_spin_orbit_eV": 0.72}, "structure": {"cell": {"a": 7.055, "c": 21.387}, "sites": [["La", "18f", -0.0001, 0.331, 0.4043], ["O", "18f", 0.0001, 0.3335, 0.2915], ["Se", "6c", 0, 0, 0.1667]], "relaxed_in": "r²SCAN", "starting_structure": "a calculated one from the Alexandria database"}, "ground_state": {"method": "r²SCAN", "program": "dft", "energy_above_hull_meV_per_atom": 24, "band_gap_eV": 0.28, "magnetic_order": "none"}, "notes_on_the_results": {"notes": ["The gap with spin–orbit coupling is HSE06's, plus the 0.01 eV that the coupling adds to the gap in r²SCAN on this structure."]}, "run_times": {"this_property": ["HSE06 single point with band energies, 2 runs (14 atoms, 4×4×4 k-mesh): 28 s (bands at 3 k-points) and 43 s (bands at 2 k-points) on 16 vCPUs (AMD EPYC).", "r²SCAN+SOC single point with band energies (14 atoms, 4×4×4 k-mesh, with a search for the band edges over many further k-points): 16 s on 16 vCPUs (AMD EPYC).", "Together these used 23 vCPU-minutes.", "Of these, the runs added for a study of the band edges with spin–orbit coupling (methods run: r²SCAN+SOC) used 4.3 vCPU-minutes.", "A calculation may also rest on runs that weren't added for it."]}}